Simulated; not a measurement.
{"formula": "Sn2Ta2O7", "space_group": "Fd-3m", "property": "spin–orbit splittings at the band edges", "method": {"name": "r²SCAN with spin–orbit coupling", "program": "dft", "known_error": "In our tests on 11 semiconductors with no atom heavier than tellurium, r²SCAN's split-off energies were typically 5% under the measured ones (in Carrier and Wei, arXiv:cond-mat/0403409), while its gaps are usually too narrow, and its spin splittings have had only one test against measurement (Sakano et al., arXiv:1205.3005)."}, "notes": ["The bands, and so the gap, were made self-consistent with spin–orbit coupling, with no atom moved.", "The crystal has an inversion, which with time reversal keeps every level twofold, so no band's spins are split.", "The remaining notes are on the crystal's structure and ground state.", "The gap in r²SCAN is typically 20 to 30% too narrow, by our tests."], "structure": {"origin_choice": 2, "cell": {"a": 10.629}, "sites": [["Sn", "16c", 0, 0, 0], ["Ta", "16d", 0.5, 0.5, 0.5], ["O", "8a", 0.125, 0.125, 0.125], ["O", "48f", 0.4377, 0.125, 0.125]], "relaxed_in": "r²SCAN", "starting_structure": "a calculated one from the Materials Project"}, "values": {"r²SCAN_gap_without_the_coupling_eV": 1.65, "r²SCAN_gap_with_the_coupling_eV": 1.6, "valence_top_at": "L", "conduction_bottom_at": "Γ", "valence_spin_splitting_meV": 0, "valence_spin_splitting_coefficient_α_eV_Å": 0, "conduction_spin_splitting_meV": 0, "conduction_spin_splitting_coefficient_α_eV_Å": 0}, "ground_state": {"method": "r²SCAN", "program": "dft", "energy_above_hull_meV_per_atom": 137, "magnetic_order": "none"}, "notes_on_the_results": {"notes": ["Without the coupling, neither edge is a threefold level that lies clear of the other bands, so no split-off energy is given."]}, "run_times": {"this_property": ["r²SCAN+SOC single point with band energies (22 atoms, 3×3×3 k-mesh, with a search for the band edges over many further k-points): 9 s on 16 vCPUs (AMD EPYC)."]}}